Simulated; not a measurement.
{"formula": "MgSnAs2", "space_group": "I-42d", "property": "large polarons", "method": {"name": "r²SCAN+rVV10, by Fröhlich's model and Feynman's solution of it, from the band masses, the Born charges and the vibrations at Γ, with the response to a field in r²SCAN", "program": "dft", "known_error": "In our tests on six simple semiconductors and halides, the electrons' coupling lay within 20% of the value that follows from measurements in five (listed by Devreese, arXiv:cond-mat/0004497) and was half of it in CuCl (whose measured phonon we took from memory), and holes, edges of d or f bands and compounds of Pb, Bi or Po weren't tested."}, "notes": ["Spin–orbit coupling is left out. Where an edge is made of the levels of Sn or As, other than s levels, it can change that carrier's mass severalfold, and the other values change with the mass.", "Masses are in electron masses, at the polar phonons' energy from each band edge, and α is the Fröhlich coupling. The model leaves out short-range forces, which can trap a carrier whatever its α."], "caution": "Some of these results are doubtful; see the notes after them.", "structure": {"cell": {"a": 6.074, "c": 11.864}, "sites": [["Mg", "4a", 0, 0, 0], ["Sn", "4b", 0, 0, 0.5], ["As", "8d", 0.2498, 0.25, 0.125]], "relaxed_in": "r²SCAN+rVV10", "starting_structure": "a calculated one from the Materials Project"}, "values": {"electron_frohlich_coupling": 0.129, "electron_polaron_binding_meV": 4.1, "electron_polaron_mass_m_e": 0.098, "hole_frohlich_coupling": 0.251, "hole_polaron_binding_meV": 8.2, "hole_polaron_mass_m_e": 0.39, "mean_longitudinal_polar_phonon_meV": 32}, "ground_state": {"method": "r²SCAN+rVV10", "program": "dft", "energy_above_hull_meV_per_atom": 0, "magnetic_order": "none"}, "notes_on_the_results": {"notes": ["ε∞ is 9.65 and ε₀ is 12.0, and 1/ε∞ − 1/ε₀, as a mean over directions, is 0.0203. The longitudinal polar modes that screen most lie between 25 and 38 meV.", "Electrons, at Γ: the conductivity mass is 0.096, and α uses ⟨√m⟩² = 0.092. Summed over the polar modes, α is 0.13, and with a mean phonon of 32 meV the length √(ħ/2mω) is 35.9 Å. The polaron is bound by 4.1 meV, and its mass is 0.098.", "Holes, at Γ: the conductivity mass is 0.38, and α uses ⟨√m⟩² = 0.35. Summed over the polar modes, α is 0.25, and with a mean phonon of 32 meV the length √(ħ/2mω) is 18.3 Å. The polaron is bound by 8.2 meV, and its mass is 0.39. With the band's anisotropy, the coupling adds to the polaron's mass, to first order, as α = 0.30 would in a round band. By direction and band, the masses run from about 0.083 to 0.53 or more, so one mass stands for them only roughly.", "Each band within 0.12 eV of an edge is calculated out to 0.4 Å⁻¹ from it, and interpolated smoothly between the calculated directions. The conductivity mass is from the carriers' mean squared speed in those bands, by Boltzmann's weights. Their kT is set to two fifths of the phonons' energy, so that a parabolic band's current would be carried at that energy.", "For the coupling and the range of masses, a band is taken as a parabola in each direction, which understates α and the polaron's mass where it flattens further out. Where it doesn't reach the phonons' energy, the parabola is fitted where it comes nearest to that, and is rough. In the coupling, a split-off band counts by its Boltzmann factor at 300 K, or is left out if it's over 0.04 eV away and flat in some direction. A polaron's mass is the conductivity mass times the factor that Feynman's whole solution gives for the ellipsoid that best fits its band.", "With so narrow a calculated gap, ε∞ and a light band's mass can be far off, and the polarons' values with them.", "The remaining notes are on the crystal's structure and ground state.", "At its size, the gap in r²SCAN+rVV10 is typically 20 to 40% too narrow, by our tests, and can be under half the real one."]}, "run_times": {"this_property": ["r²SCAN+rVV10 finite-difference Γ-point phonons with their ground state (8 atoms, 5×5×5 k-mesh): 2.8 min on 16 vCPUs (Intel Xeon).", "r²SCAN DFPT permittivity and Born charges with their ground state (8 atoms, 5×5×5 k-mesh, 10×10×10 k-mesh for the field's response in a reduced basis): 5.4 min on 16 vCPUs (AMD EPYC).", "r²SCAN+rVV10 single point with band energies, 2 runs (8 atoms, 75 k-points): 27 s (bands at 10 k-points) and 39 s (bands at 49 k-points) on 4 vCPUs (Intel Xeon).", "Together these used 2.3 vCPU-hours."]}}